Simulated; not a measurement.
{"formula": "Y", "space_group": "P6_3/mmc", "property": "phonon-limited electrical resistivity", "method": {"name": "An attempt at harmonic phonons and their coupling to the electrons by linear response in r²SCAN, without spin–orbit coupling, and then at the Boltzmann equation, whose result our own script scales to the converged plasma energy", "program": "dft", "known_error": "In our tests it gave 0.8 to 1.4 times the measured resistivities of 15 elements, and over twice that of Cd."}, "notes": ["Spin fluctuations are left out, and if they are strong here they would add to the resistivity.", "The remaining notes are on the crystal's structure and ground state.", "r²SCAN can give a metal moments that are too large, or that the real one lacks, and can choose the wrong order."], "caution": "Some of these results are doubtful; see the notes after them.", "values": {"resistivity_300K_microohm_cm": null}, "structure": {"cell": {"a": 3.641, "c": 5.879}, "sites": [["Y", "2c", "1/3", "2/3", 0.25]], "relaxed_in": "r²SCAN", "starting_structure": "a measured one from the Crystallography Open Database"}, "measured": ["The measured resistivity is 59.6 μΩ cm, at room temperature, on a polycrystal (quoted by Wikipedia).", "A measured resistivity includes scattering by defects, and in a magnet by spins."], "ground_state": {"method": "r²SCAN", "program": "dft", "energy_above_hull_meV_per_atom": 0, "magnetic_order": "ferromagnetic"}, "notes_on_the_results": {"notes": ["No value is given. The ground state has moments, which a run in PBEsol didn't keep, and this calculation is of the crystal without them.", "The run's numbers follow all the same. They may be far off.", "The DFT code relaxed the crystal again in r²SCAN, where its volume is 0.8% smaller and its cell's proportions change by 4%. Linear response gave its harmonic phonons and their coupling to the electrons, on a mesh that stands for a supercell 15 Å wide. The electrons' smearing of 0.4 eV, with which the phonons were calculated, can hide a weak charge-density wave. For the sums over the Fermi surface, the phonons and their coupling were interpolated onto a much denser mesh.", "By the Boltzmann equation, phonons give a perfect crystal 55.7 μΩ cm at 300 K, as the inverse of its mean conductivity. It is 83.0 in the plane of a and b, and 33.6 along c.", "Carriers, in r²SCAN: a plasma energy of 3.92 eV, 1.78 states per eV per atom at the Fermi level, and a root mean square speed of 0.33 × 10⁶ m/s. The plasma energy is a root mean square over directions. It is 3.21 in the plane of a and b, and 5.04 along c.", "Scattering: λ = 0.66, and λ_tr = 0.75 with each collision counted by how much it turns the current. Half of λ_tr comes from phonons under 10.7 meV. The lifetime, by Drude's formula, is 5.73 fs.", "In μΩ cm, the resistivity is 1207 λ_tr over the square of the plasma energy in eV, times 0.98 for how fully 300 K excites the phonons, and times 0.96 for the rest: the current favours the states that scatter least, and the bands change within kT of the Fermi level. With only the temperature and the phonons' excitation changed, as in Ziman's formula, it rises by 0.345% per K at 300 K, and falls to 11 μΩ cm at 77 K, where that formula errs high. Half of the resistivity at 77 K comes from phonons under 10.0 meV.", "The mean free path, weighted by the current, is 2.15 nm. That is so short that a real crystal's resistivity would begin to saturate, below this value. A square wire 8 nm wide along c, the best of three directions at right angles, would have 39.0 μΩ cm, if its walls scatter every electron diffusely. Wires in other directions may differ: in our two tests on cubic metals, they gave up to 7% more in NiAl, and about twice as much in ReO₃.", "By Drude's formula, the resistivity is scaled from the plasma energy on the Fermi surface's mesh to the converged one. The mean free path isn't scaled, and its change with the mesh isn't given. With an eighth of the points on the mesh for the Fermi surface, the resistivity comes out within 1%, and the wire's differs by 1%. The full mesh's density of states is within 3% of the converged one. The phonons' own mesh wasn't refined. At q = (0, 0, 0.5) and q = (0.5, 0, 0.5) in the reciprocal axes of the cell that is given, where a distortion would double the primitive cell, the phonons are merely interpolated, so an instability there could be missed.", "The remaining notes are on the crystal's structure and ground state.", "Learned potentials relaxed some other structures of this formula and put them higher, and DFT didn't calculate them, so one may still be lower."]}, "run_times": {"this_property": ["r²SCAN single point (2 atoms, 196 k-points): 5 s on 4 vCPUs (AMD EPYC).", "r²SCAN relaxation, 2 runs (2 atoms): 10 s (1,764 k-points, 5 steps) and 10 s (3,888 k-points, 2 steps) on 4 vCPUs (AMD EPYC).", "r²SCAN DFPT electron–phonon coupling with its ground state, Boltzmann resistivity and Eliashberg equations (2 atoms, 1,296 k-points, 48-point q-mesh, 24,576-point fine k- and q-mesh): 11 min on 16 vCPUs (AMD EPYC).", "Together these used 2.9 vCPU-hours."]}}